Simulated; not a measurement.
{"formula": "Ca2TiSnSi2O10", "space_group": "P-1", "property": "point defect", "of": {"defect": "F on O's site", "site": ["O", "2i", 0.2682, 0.3871, 0.5994]}, "method": {"name": "r²SCAN supercell at one k-point, searched from several starting structures in PBEsol, corrected for its size, and set against HSE06's band edges", "program": "VASP 6.6.1, with our DFT code for the band edges and the permittivity, and pydefect 0.10.1 for the correction"}, "notes": ["Only the nearest neighbours are listed, so longer bonds may be left out. In such a compound of Ti, HSE06's gap may be too wide as well as too narrow, and the levels' depths err with it. The edges' error also passes into the formation energies of charged states, and of those with a shallow or localised carrier.", "The remaining notes are on the crystal's structure and ground state.", "In a wide-gap oxide of Ti, V, Nb, Ta, Mo or W, the gap in r²SCAN is typically 0 to 15% below the measured edge of absorption, by our tests."], "structure": {"cell": {"a": 5.462, "b": 5.534, "c": 7.132, "alpha": 104.47, "beta": 103.35, "gamma": 106.02}, "sites": [["Ca", "2i", 0.3334, 0.6666, 0.2245], ["Ti", "1a", 0, 0, 0], ["Sn", "1b", 0, 0, 0.5], ["Si", "2i", 0.3211, 0.6837, 0.7513], ["O", "2i", 0.0799, 0.9243, 0.2405], ["O", "2i", 0.1001, 0.6843, 0.8735], ["O", "2i", 0.2682, 0.3871, 0.5994], ["O", "2i", 0.3222, 0.8879, 0.6206], ["O", "2i", 0.386, 0.2418, 0.0783]], "relaxed_in": "r²SCAN", "starting_structure": "a calculated one from the Materials Project"}, "values": {"host_band_gap_eV": 5.05, "stable_charges": [1, 0], "further_charges_may_be_stable": true, "transition_levels": [{"charges": "+1/0", "above_valence_band_eV": 3.9, "below_conduction_band_eV": 1.14, "kind": "electron localised at the defect"}], "formation_energy_with_fermi_level_at_valence_band_top_eV": {"+1": -2.13, "0": 1.77, "-1": 7.57}, "formation_energy_with_fermi_level_in_mid_gap_eV": 0.39, "growth_for_these_energies": {"favours_the_defect": "most", "chemical_potentials_from_elements_at_0_K_eV": {"F": -4.1, "O": -2.8}, "in_equilibrium_with": ["elemental Sn", "solid CaSnSiO₅ from the Materials Project", "solid CaF₂ from the Materials Project", "solid SiO₂ from the Materials Project", "solid SnO₂ from the Materials Project"]}, "unpaired_electrons": {"+1": 0, "0": 1}, "capture_of_a_carrier": {"charge_before": 0, "captures": "hole", "zero_phonon_line_eV": 3.9, "relaxation_energy_eV": 1.01, "mean_phonon_energy_meV": 83, "huang_rhys_factor": 12.1, "classical_barrier_to_nonradiative_capture_eV": 2.08, "emission_peak_if_radiative_eV": 2.9, "emission_width_at_300_K_eV": 0.71}}, "ground_state": {"method": "r²SCAN", "program": "our DFT code", "energy_above_hull_meV_per_atom": 1, "magnetic_order": "none"}, "notes_on_the_results": {"notes": ["Charges from +1 to −1 were calculated, in a supercell of 80 atoms whose images lie 10.1 Å apart. There, at one mean-value k-point, away from Γ, VASP relaxed 13 defect structures with PBEsol, and then, with r²SCAN, the best at each charge that the defect held. A relaxation stops, often at its first step in the second functional, once it is predicted to gain under 4 meV more in the first or 8 meV in the second, and that gain is counted. One that runs out of steps may have up to 50 meV left. The size correction (after Kumagai and Oba) uses a static permittivity of 11 to 21 by axis. Of three sites it is on the one that is lowest at a charge of +1, by 0.02 and 0.17 eV in PBEsol. Its other charges were started only there, and on another site its levels may differ. Of the five sites that O has, only three were calculated.", "Aligned by the mean electrostatic potential, HSE06's valence-band top lies 0.78 eV below r²SCAN's, and its conduction-band bottom 0.61 eV above r²SCAN's, whose gap is 3.66 eV with the supercell's settings. These values leave out spin–orbit coupling, which hardly changes the ground state's gap. Unless it is said below, a deep level stays put while those edges move, so its depth changes by that edge's shift.", "At the level (+1/0) the electron is localised on a single Ti (one with 6 O neighbours). Its energy is taken from the orbital that it fills, in the distorted cell with that orbital empty, since r²SCAN would spread it out, and moves with the conduction-band bottom from r²SCAN to HSE06. It isn't known whether the defect can turn negative, since no starting structure put a second electron into the first one's distortion.", "At a charge of +1, it has 1 Si at 1.71 Å, 1 Sn at 2.34 Å and 1 Ca at 2.53 Å, where O had 1 Si at 1.63 Å, 1 Sn at 2.07 Å and 1 Ca at 2.38 Å. At a charge of 0 the defect has the localised electron. 90% of its orbital is on one Ti. The Ti's 6 bonds to O, of 1.85 to 2.09 Å, lengthen by between 0.03 and 0.16 Å.", "At a charge of −1 it or the atoms near it can rearrange, but the best such structure that was found misses being stable by 0.75 eV where it comes nearest: it has 1 Si at 1.76 Å and 2 Ca at 2.40 to 2.62 Å, where O had 1 Si at 1.63 Å, 1 Sn at 2.07 Å and 1 Ca at 2.38 Å (of which 1 Sn is now 2.84 Å away), and lies 1.2 Å off the site.", "These energies put the crystal 1 meV per atom above its competing phases of other formulas, which is within the functional's error, so it is taken as level with them, which narrows the chemical potentials' range or fixes them.", "At a charge of 0 the defect can capture a hole from the valence-band top, which frees 3.90 eV. The atoms then move, by 2.3 amu^½ Å in mass-weighted distance, and give 1.01 eV to phonons, so the emission peaks at 2.90 eV. Of that relaxation, 0.39 eV is the correction for the cell's size, mostly for the ions' polarisation beyond it. The motion and its forces are only those within the cell. By the forces that set off that motion, the phonons' mean energy is 83 meV, and so the Huang–Rhys factor is 12. That makes the band 0.68 eV wide at half its height in the cold, and 0.71 eV at 300 K. The two states' parabolas cross 2.1 eV up, which is the classical barrier to capture without light. Any error in HSE06's gap passes into these energies. Stiff modes rule the phonons' mean energy, so the Huang–Rhys factor is a lower bound. The hole is taken from its band's edge, though by this method it first traps itself in this crystal, by 1.06 eV, which would lower the zero-phonon line by as much. In our tests in GaN, this method's emission peaks were 0.15 to 0.9 eV too low.", "By this method an electron also traps itself in the perfect crystal, by 0.92 eV, so no more than the rest of its depth binds it to the defect.", "F₂ and O₂ are taken as no richer than at 1000 K and 1 bar, and all else is at 0 K. With the Fermi level less than 2.13 eV above the valence-band top its energy is below zero, so it would form until it had pushed the Fermi level back."], "on_the_method": {"known_error": "Twenty donors' levels were 0.15 eV from measured ones on average, but the seven deeper than 0.1 eV were 0.4 off and the worst 1.4; formation energies were 0.5 eV off for Schottky and Frenkel pairs, nearly all in halides, and a like calculation of neutral oxygen vacancies was 0.8 eV off."}}, "run_times": {"this_property": ["Our DFT code, r²SCAN single point (16 atoms, 60 k-points): 14 s on 4 vCPUs (Intel Xeon).", "Our DFT code, HSE06 single point with band energies (16 atoms, 36 k-points, bands at 6 k-points): 74 s on 16 vCPUs (AMD EPYC).", "Our DFT code, r²SCAN single point with band energies (16 atoms, 120 k-points, bands at 4 k-points): 10 s on 16 vCPUs (AMD EPYC).", "Our DFT code, r²SCAN DFPT Γ-point phonons, permittivity and Born charges with their ground state (16 atoms, 60 k-points, further k-points of its own for the field's response): 32 s on 16 vCPUs (AMD EPYC).", "pydefect, finite-size charge corrections, 18 runs: 2 to 3 s each on 4 vCPUs (AMD EPYC), summing to 47 s.", "Its runs, timed or not, include those on the perfect crystal, and any on an element, but not those behind its hull of competing phases."]}}